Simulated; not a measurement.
{"formula": "Ba2PdH2S10O34", "space_group": "P-1", "property": "relaxed structure and formation energy", "method": {"name": "r²SCAN", "program": "dft", "known_error": "On oxides and halides in our tests, it missed measured formation enthalpies by 0.07 eV per atom and volumes by 1% on average. Its competing phases and elements may have used any of our builds. Put on one zero, their energies agreed within 0.13 meV per atom in nine of ten, but about one magnetic run in fifty ended in another state."}, "notes": ["A learned potential took the relaxation's first steps, and DFT finished it. No distortion of lower symmetry was looked for, except any that an order of spins or orbitals brings, so the crystal may be unstable against one.", "The hull is built from a list of measured and predicted phases of these elements, in the same method. Most of those were relaxed by a learned potential and then loosely by DFT, which in a few left the potential's cell as it was.", "In our tests the cohesive energies of 22 transition metals missed by 0.4 eV per atom on average, and a compound carries its elements' errors in proportion.", "A label such as S1 counts that element's sites, in the structure's order.", "Our list of phases has no other structure of this formula, so none was compared.", "In our tests on compounds of Rh, Ir, Pd, Pt or Au with oxygen or a halogen, the gap in r²SCAN was typically 30 to 50% narrower than HSE06's, which may itself be too wide."], "values": {"formation_energy_eV_per_atom": -1.489, "energy_above_hull_meV_per_atom": 0, "cohesive_energy_eV_per_atom": 4.32, "band_gap_eV": 2.08, "gap_is_direct": true, "least_direct_gap_eV": 2.08, "density_g_per_cm3": 3.05, "volume_Å3_per_atom": 13.84, "magnetic_order": "none", "dimensions_of_bonding": 3, "is_polar": false, "nearest_neighbours_Å": {"H–O": 1.01, "S–O": 1.42, "Pd–O": 2.02, "Ba–O": 2.73}, "neighbours": {"Ba": "10 O (9 at 2.73 to 2.86 and 1 at 3.29 Å)", "Pd": "4 O (2 at 2.02 and 2 at 2.03 Å) [PdO₄ square]", "H": "1 O at 1.01 Å, facing 1 O at 1.55 Å (O–H···O 179°)", "S1 and S4": "4 O (3 at 1.43 to 1.48 and 1 at 1.69 to 1.73 Å)", "S2, S3 and S5": "4 O at 1.42 to 1.66 Å", "O1, O2, O4, O7, O9, O10, O12, O16 and O17": "1 S at 1.42 to 1.44 Å and 1 Ba at 2.73 to 2.86 Å", "O3 and O6": "1 S at 1.48 to 1.49 Å and 1 Pd at 2.02 to 2.03 Å (S–O–Pd 120 to 126°)", "O5, O8 and O11": "2 S at 1.57 to 1.73 Å (120 to 128° apart)", "O13": "1 S at 1.44 Å", "O14": "1 S at 1.42 Å and 1 Ba at 3.29 Å", "O15": "1 H at 1.01 Å and 1 S at 1.53 Å"}, "lowest_mixture_of_other_formulas": [{"formula": "BaS4O13", "space_group": "C2/c", "share_of_atoms": 0.735, "formation_energy_eV_per_atom": -1.611, "structure_is_from": "the Materials Project"}, {"formula": "H2SO4", "space_group": "C2/c", "share_of_atoms": 0.143, "formation_energy_eV_per_atom": -1.193, "structure_is_from": "the Materials Project"}, {"formula": "PdSO4", "space_group": "P4_2/m", "share_of_atoms": 0.122, "formation_energy_eV_per_atom": -1.07, "structure_is_from": "OQMD"}], "energy_above_that_mixture_meV_per_atom": -4}, "structure": {"cell": {"a": 8.954, "b": 9.35, "c": 9.476, "alpha": 119.78, "beta": 97.33, "gamma": 92.14}, "sites": [["Ba", "2i", 0.2616, 0.2847, 0.587], ["Pd", "1a", 0, 0, 0], ["H", "2i", 0.4221, 0.0933, 0.9388], ["S", "2i", 0.0737, 0.8285, 0.2077], ["S", "2i", 0.1341, 0.7428, 0.708], ["S", "2i", 0.3012, 0.5944, 0.0974], ["S", "2i", 0.3536, 0.3802, 0.2299], ["S", "2i", 0.387, 0.9244, 0.6774], ["O", "2i", 0.0013, 0.2366, 0.7082], ["O", "2i", 0.019, 0.7792, 0.6149], ["O", "2i", 0.0355, 0.1519, 0.9103], ["O", "2i", 0.128, 0.5775, 0.6798], ["O", "2i", 0.1511, 0.6659, 0.0675], ["O", "2i", 0.1685, 0.8729, 0.8859], ["O", "2i", 0.1945, 0.9603, 0.3006], ["O", "2i", 0.2433, 0.5088, 0.1905], ["O", "2i", 0.265, 0.3552, 0.3334], ["O", "2i", 0.2817, 0.0294, 0.6629], ["O", "2i", 0.295, 0.7566, 0.6442], ["O", "2i", 0.3209, 0.4723, 0.9355], ["O", "2i", 0.3488, 0.2386, 0.068], ["O", "2i", 0.4204, 0.7231, 0.2022], ["O", "2i", 0.4709, 1, 0.8539], ["O", "2i", 0.4942, 0.8623, 0.5688], ["O", "2i", 0.4987, 0.4777, 0.3083]], "relaxed_in": "r²SCAN", "before_relaxation": {"source": "a calculated one from the Materials Project", "space_group": "P-1", "cell": {"a": 9.145, "b": 9.498, "c": 9.633, "alpha": 119.29, "beta": 96.68, "gamma": 92}, "sites": [["Ba", "2i", 0.2627, 0.2905, 0.5868], ["Pd", "1a", 0, 0, 0], ["H", "2i", 0.4237, 0.0926, 0.9333], ["S", "2i", 0.0726, 0.8291, 0.2082], ["S", "2i", 0.1338, 0.7433, 0.7073], ["S", "2i", 0.2991, 0.5934, 0.0951], ["S", "2i", 0.3575, 0.3813, 0.229], ["S", "2i", 0.3872, 0.9246, 0.6757], ["O", "2i", 0.0071, 0.2352, 0.7112], ["O", "2i", 0.0205, 0.7744, 0.6119], ["O", "2i", 0.0321, 0.1503, 0.9096], ["O", "2i", 0.1338, 0.5811, 0.6825], ["O", "2i", 0.1505, 0.6671, 0.0693], ["O", "2i", 0.1635, 0.8717, 0.8816], ["O", "2i", 0.1908, 0.957, 0.3016], ["O", "2i", 0.2419, 0.5055, 0.186], ["O", "2i", 0.2676, 0.3501, 0.3268], ["O", "2i", 0.2875, 0.033, 0.6628], ["O", "2i", 0.2948, 0.7604, 0.6461], ["O", "2i", 0.3175, 0.4759, 0.9339], ["O", "2i", 0.3633, 0.2444, 0.0712], ["O", "2i", 0.4167, 0.7175, 0.1964], ["O", "2i", 0.4698, 0.9977, 0.8493], ["O", "2i", 0.4914, 0.8586, 0.5666], ["O", "2i", 0.4947, 0.4844, 0.3115]]}}, "notes_on_the_results": {"notes": ["Through its 10 O, Ba shares corners with 10 S. Through its 4 O, Pd shares corners with 4 S. Through their 4 O, S1 and S2 each share corners with 2 Ba, 1 Pd and 1 S (S–O–S 126 to 128°). Through its 4 O, S3 shares corners with 2 Ba and 2 S (S–O–S 120 to 128°). Through their 4 O, S4 and S5 each share corners with 2 Ba and 1 S (S–O–S 120 to 126°).", "The formation energy is relative to bcc Ba, fcc Pd (ferromagnetic in r²SCAN, unlike the real metal; the moments lower that metal by about 10 meV per Pd atom), H₂ molecules, orthorhombic S₈ and O₂ molecules.", "The relaxed crystal is itself among the listed phases, one from the Materials Project, and the Materials Project or the COD lists a sample in its space group.", "No moments survive from a start with parallel spins.", "The band gap is direct, at the zone-boundary point k = (0, 0.5, 0). The valence bands are as high at Γ, to within 0.01 eV. The conduction bands are as low at the zone-boundary point k = (0.5, −0.5, 0), to within 0.01 eV. Here k is in the reciprocal axes of the conventional cell."]}, "run_times": {"relaxation_and_ground_state": ["The learned potential PET-MAD, first guess at the structure, which DFT may not use (49 atoms): 17 s on 4 vCPUs (Intel Xeon).", "r²SCAN single point, 2 runs (49 atoms): 19 s (18 k-points, spin-polarised) and 32 s (64 k-points) on 16 vCPUs (AMD EPYC).", "r²SCAN relaxation (49 atoms, 18 k-points, 10 steps): 36 s on 16 vCPUs (AMD EPYC).", "r²SCAN single point with band energies, 2 runs (49 atoms, 18 k-points): 34 s (bands at 62 k-points) and 52 s (bands at 96 k-points) on 16 vCPUs (AMD EPYC).", "Together these used 47 vCPU-minutes."]}}